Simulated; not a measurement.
{"material": "amorphous As₂S₃", "nominal_atomic_percent": {"As": 40.0, "S": 60.0}, "how_its_cells_were_made": "A learned potential (a NEP) cooled 6 melts of about 100 atoms (starting temperature 1200 K) at 0.7 K/ps, under 0.3 GPa, and another, PET-MAD, annealed them. VASP, in r²SCAN+rVV10 without spin, then relaxed each glass's atoms and volume at 0 K. The melts were cooled under a load, which was chosen to bring six trial glasses near their measured densities. So fast a quench leaves more disorder than a real glass has, and the composition may really crystallise or unmix.", "cell": "Number 1 of 6. One cell's values scatter about the glass's.", "atoms_in_the_cell": {"As": 40, "S": 60}, "structure": {"method": "A learned potential's quench, last relaxed in r²SCAN+rVV10 by our DFT code.", "cubic_cell_side_angstrom": 13.858, "positions_angstrom": {"As": [[13.62, 0.43, 5.64], [0.25, 6.91, 7.27], [4.91, 4.68, 11.94], [9.2, 12.24, 9.75], [13.8, 2.54, 11.94], [0.55, 13.77, 0.07], [13.32, 11.24, 3.57], [12.93, 5.27, 10.26], [7.57, 9.59, 11.24], [3.7, 11.43, 5.16], [6.22, 5.17, 2.05], [6.08, 2.66, 7.71], [8.45, 12.81, 2.19], [1.26, 10.71, 0.79], [10.3, 5.65, 12.84], [8.98, 6.83, 3.64], [4.51, 6.42, 8.91], [11.37, 7.95, 8.57], [11.0, 10.17, 5.52], [1.98, 5.63, 13.0], [10.88, 4.06, 4.26], [2.91, 8.22, 1.68], [7.98, 3.03, 12.5], [6.33, 10.3, 0.26], [7.55, 6.13, 7.83], [12.15, 12.89, 9.14], [10.27, 8.1, 1.05], [2.75, 12.98, 11.69], [12.01, 3.43, 7.1], [4.96, 9.41, 7.27], [3.98, 0.54, 9.25], [5.25, 13.66, 2.99], [2.73, 2.43, 6.54], [9.01, 1.72, 9.19], [9.12, 1.97, 2.02], [2.27, 1.44, 2.13], [4.95, 4.29, 4.65], [0.97, 4.29, 1.04], [4.06, 9.72, 11.46], [7.62, 8.39, 5.05]], "S": [[7.1, 0.73, 8.26], [13.24, 1.51, 7.57], [3.21, 13.21, 2.1], [12.89, 11.06, 1.32], [13.23, 11.45, 7.73], [11.21, 2.44, 2.72], [7.93, 11.26, 12.81], [12.12, 3.16, 10.47], [1.37, 8.54, 0.05], [13.03, 3.98, 13.53], [5.09, 3.28, 2.58], [5.49, 6.34, 6.83], [0.1, 6.13, 2.12], [11.13, 11.26, 10.42], [13.02, 3.97, 5.14], [2.05, 10.02, 2.82], [0.38, 4.91, 8.36], [11.35, 12.11, 4.38], [3.72, 9.18, 5.35], [8.11, 3.52, 10.27], [0.13, 0.71, 2.2], [4.3, 11.03, 13.34], [1.94, 0.93, 5.03], [4.13, 6.02, 13.64], [10.13, 7.91, 12.63], [4.82, 1.62, 6.07], [4.84, 13.72, 11.22], [10.86, 5.97, 9.63], [10.07, 2.84, 6.0], [12.73, 9.2, 4.37], [5.78, 2.86, 13.03], [6.46, 13.32, 1.09], [5.62, 11.6, 3.9], [2.1, 1.59, 13.66], [9.24, 0.35, 10.97], [13.58, 8.17, 9.09], [10.22, 13.03, 7.87], [11.9, 6.97, 6.59], [9.05, 9.97, 4.31], [8.0, 4.78, 3.55], [6.61, 6.87, 9.77], [6.44, 8.4, 12.79], [0.8, 12.59, 6.82], [4.45, 11.59, 7.33], [10.92, 5.94, 1.18], [1.86, 0.51, 10.06], [3.39, 8.33, 8.64], [9.85, 0.14, 0.86], [4.46, 2.82, 9.27], [5.8, 10.54, 10.18], [2.76, 4.04, 11.55], [8.39, 0.61, 3.75], [2.48, 11.04, 10.5], [2.75, 4.32, 5.25], [8.09, 7.74, 1.76], [8.06, 5.22, 13.11], [5.03, 6.36, 3.59], [8.61, 8.01, 7.07], [12.76, 0.61, 12.54], [1.97, 6.48, 2.9]]}}, "density": {"method": "The volume that VASP's r²SCAN+rVV10 gave after the learned potential's quench.", "known_error": "It was about 4% under the measured density in 32 chalcogenide glasses and films.", "g_per_cm3": 3.07}, "thermal_conductivity": {"method": "Calculated by the harmonic theory of Allen and Feldman, in r²SCAN+rVV10 without spin, by our plane-wave PAW DFT code. That relaxed the cell's atoms again at its volume, to 0.003 eV/Å, and found its force constants by perturbation theory, at 300 eV and Γ. They were interpolated to 4×4×4 wavevectors, with the long-ranged forces of the Born charges. A mode's diffusivity sums its couplings to the others by the heat flux, and we gave that sum's delta function a Gaussian's standard deviation of 0.56 meV, which is four spacings of the lower half of the modes. The modes have Bose–Einstein statistics, and the structure is frozen at every temperature. Anharmonicity, the long free paths of sound waves, any electrons' heat and a film's interfaces are left out.", "known_error": "It usually reads low, and it failed its check on changes. For about 35 chalcogenide glasses and films at room temperature, it gave a median of about 0.75 of the measured value, and 0.6 to 1.15 for eight in ten. Most bulk selenides read about 0.7, as did Ge₂Sb₂Te₅, the best-measured film, while one laboratory's films and two Te-rich glasses mostly read high. It followed the changes among bulk Ge–Ga–Se glasses, but among like tellurides it did worse than assuming none. Other temperatures are unchecked, and many such glasses soften or crystallise below 600 K.", "cautions": ["Some of these results are doubtful; see the notes after them."], "at_300_k_w_per_m_k": 0.178, "along_x_y_and_z_at_300_k_w_per_m_k": [0.185, 0.169, 0.179], "by_temperature_w_per_m_k": {"100 K": 0.14, "150 K": 0.158, "200 K": 0.168, "250 K": 0.174, "300 K": 0.178, "400 K": 0.181, "500 K": 0.183, "600 K": 0.185}, "notes_on_the_results": {"cautions": ["In this cell, some interpolated modes away from Γ are imaginary, and are left out."]}}, "dielectric_response": {"method": "Perturbation theory in r²SCAN+rVV10 by our DFT code, on one shifted k-point, with the ions' part from the harmonic modes at Γ. One soft mode can dominate that part in a cell.", "known_error": "These weren't checked against measurements, and defect levels in a quenched cell's gap can inflate them. In 99 chalcogenide cells the electronic constant was a median 6% above that of a method in VASP, and the static one 9%.", "electronic_dielectric_constant": 6.11, "static_dielectric_constant": 8.94, "mean_born_charges_e": {"As": 1.98, "S": -1.32}}, "run_times": ["r²SCAN+rVV10 relaxation, perturbation theory with a field and Allen–Feldman sums in our DFT code (100 atoms): 622 s on 16 vCPUs (AMD EPYC)."]}